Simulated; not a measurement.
{"material": "amorphous Ta₅₇Hf₂₉Al₁₄ oxide", "nominal_atomic_percent": {"Al": 4.35, "Hf": 9.02, "O": 68.9, "Ta": 17.73}, "how_its_cells_were_made": "The learned potential PET-MAD-S 1.6 cooled 6 melts of about 100 atoms (starting temperature 4300 to 4500 K) at 94 to 99 K/ps, with its pressure corrected to DFT's, to 45% of their starting temperature, and then to 300 K in a few ps. VASP, in r²SCAN+rVV10 without spin, then relaxed each glass's atoms and volume at 0 K. Springs kept the hot anions from pairing. So fast a quench leaves more disorder than a real glass has, and the composition may really crystallise or unmix.", "cell": "Number 1 of 6. One cell's values scatter about the glass's.", "atoms_in_the_cell": {"Al": 4, "Hf": 9, "O": 69, "Ta": 18}, "structure": {"method": "A learned potential's quench, last relaxed in r²SCAN+rVV10 by our DFT code.", "cubic_cell_side_angstrom": 10.824, "positions_angstrom": {"Al": [[7.93, 5.27, 6.02], [2.16, 3.13, 5.67], [3.14, 4.5, 3.21], [10.62, 8.74, 5.89]], "Hf": [[0.75, 2.57, 2.62], [10.65, 5.54, 4.09], [10.66, 10.33, 0.22], [8.02, 1.31, 0.93], [6.84, 2.17, 6.95], [4.76, 6.46, 1.94], [1.61, 8.44, 3.44], [5.63, 0.41, 9.53], [4.45, 1.78, 4.17]], "O": [[2.09, 10.42, 3.74], [3.92, 5.94, 3.96], [0.8, 7.33, 5.23], [4.17, 7.22, 0.13], [0.44, 3.62, 0.91], [7.57, 4.17, 10.19], [3.32, 9.66, 1.23], [0.54, 8.0, 7.54], [0.95, 2.29, 4.7], [10.37, 9.33, 4.16], [2.65, 3.31, 7.33], [2.44, 3.65, 10.0], [9.7, 8.52, 10.55], [3.25, 9.8, 7.45], [10.68, 2.24, 6.85], [8.31, 3.44, 6.01], [8.48, 7.77, 1.63], [5.31, 8.31, 6.6], [8.21, 3.14, 1.68], [10.35, 10.41, 8.74], [9.18, 6.09, 5.2], [8.63, 0.81, 5.25], [1.54, 1.1, 8.66], [4.78, 10.48, 4.6], [7.74, 8.44, 8.78], [0.75, 8.82, 1.43], [6.57, 5.53, 2.03], [5.16, 9.25, 9.45], [6.33, 3.88, 7.81], [3.42, 6.58, 6.71], [10.01, 1.33, 3.29], [1.23, 6.56, 0.19], [5.39, 7.97, 3.51], [7.69, 10.43, 10.17], [4.83, 1.79, 8.27], [3.71, 1.04, 10.42], [7.25, 0.56, 2.71], [6.35, 1.65, 0.02], [8.22, 5.79, 7.7], [7.16, 6.66, 10.51], [2.83, 2.22, 2.57], [3.96, 4.74, 1.72], [9.87, 3.69, 3.84], [7.47, 9.38, 4.08], [9.77, 5.68, 10.7], [3.55, 3.54, 4.63], [1.17, 0.82, 1.26], [6.01, 2.16, 5.21], [3.16, 1.33, 5.67], [1.61, 9.7, 10.14], [8.57, 1.42, 8.11], [2.82, 7.43, 2.19], [6.32, 5.91, 5.52], [1.42, 4.47, 3.14], [1.07, 10.07, 6.27], [3.15, 8.41, 4.88], [10.46, 3.54, 9.16], [1.21, 5.55, 8.49], [2.63, 7.93, 8.96], [9.79, 1.34, 10.59], [6.27, 9.15, 1.27], [9.47, 5.55, 2.24], [5.3, 6.38, 8.65], [0.3, 7.03, 2.85], [1.17, 4.82, 5.76], [6.64, 0.1, 7.67], [4.78, 0.66, 2.38], [9.24, 10.38, 1.67], [9.11, 9.29, 6.58]], "Ta": [[6.92, 5.33, 8.87], [0.69, 4.7, 10.26], [4.49, 7.99, 8.27], [5.96, 9.87, 3.04], [7.65, 8.47, 0.02], [8.04, 4.9, 1.12], [10.23, 7.14, 1.16], [9.8, 2.34, 5.14], [3.02, 2.34, 8.82], [10.36, 1.76, 8.65], [4.89, 7.04, 5.16], [2.96, 10.25, 5.43], [8.97, 10.5, 3.64], [1.49, 9.53, 8.21], [3.1, 0.67, 1.34], [2.52, 8.07, 0.32], [1.58, 6.3, 6.87], [8.34, 10.03, 8.08]]}}, "density": {"method": "The volume that VASP's r²SCAN+rVV10 gave after the learned potential's quench.", "known_error": "It was 4% from the measured density (root mean square) in 45 oxide glasses and dense films.", "g_per_cm3": 7.96}, "thermal_conductivity": {"method": "Calculated by the harmonic theory of Allen and Feldman, in r²SCAN+rVV10 without spin, by our plane-wave PAW DFT code. That relaxed the cell's atoms again at its volume, to 0.003 eV/Å, and found its force constants by perturbation theory, at 500 eV and Γ. They were interpolated to 4×4×4 wavevectors, with the long-ranged forces of the Born charges. A mode's diffusivity sums its couplings to the others by the heat flux, and we gave that sum's delta function a Gaussian's standard deviation of 1.2 meV, which is four spacings of the lower half of the modes. The modes have Bose–Einstein statistics, and the structure is frozen at every temperature. Anharmonicity, the long free paths of sound waves, any electrons' heat and a film's interfaces are left out.", "known_error": "It usually reads low, and it failed its check on films. For about 55 bulk oxide glasses at room temperature, it gave a median 0.8 of the measured value, and 0.65 to 1.1 for eight in ten. About a quarter of those were measured as diffusivities, which we multiplied by our own heat capacities. For 19 oxide and nitride films the median was 0.8 too, but that range was 0.5 to 1.6, and it predicted the changes between one laboratory's films no better than assuming none. In–Zn and In–Ga–Zn oxides read 0.45 to 0.75, and no oxide of Hf or Zr could be checked. Other temperatures are nearly unchecked, and the cold values can be much lower still, as Si₃N₄'s was at 100 K.", "at_300_k_w_per_m_k": 0.73, "along_x_y_and_z_at_300_k_w_per_m_k": [0.707, 0.701, 0.782], "by_temperature_w_per_m_k": {"100 K": 0.357, "150 K": 0.49, "200 K": 0.593, "250 K": 0.671, "300 K": 0.73, "400 K": 0.807, "500 K": 0.851, "600 K": 0.879}}, "dielectric_response": {"method": "Perturbation theory in r²SCAN+rVV10 by our DFT code, on a shifted 2×2×2 mesh, with the ions' part from the harmonic modes at Γ. One soft mode can dominate that part in a cell.", "known_error": "These weren't themselves checked against measurements. In 356 oxide cells both constants were a median 2% above those of a method in VASP, whose static constant erred by about 25% against measured oxides. That one was 1.6 to 1.8 times too high for five of nine films with much La or Zr, and only 0.4 to 0.6 of the four highest measured constants, those of Nb₂O₅, SrTa₂O₆, LaLuO₃ and a bismuth borate.", "electronic_dielectric_constant": 4.24, "static_dielectric_constant": 16.9, "mean_born_charges_e": {"Al": 3.28, "Hf": 5.1, "O": -2.38, "Ta": 5.83}}, "run_times": ["r²SCAN+rVV10 relaxation, perturbation theory with a field and Allen–Feldman sums in our DFT code (100 atoms): 645 s on 16 vCPUs (AMD EPYC)."]}